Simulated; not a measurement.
{"formula": "Ca8Au2Al", "space_group": "C2/m", "property": "optical response and colour of a metal", "method": {"name": "r²SCAN", "program": "dft", "known_error": "In our tests on 21 metals, its reflectance near 633 nm missed the measured one by 4 percentage points in the median, but by 19 to 28 in copper, TiN and AuAl₂, and in an earlier test by 38 in VN."}, "notes": ["The spectrum is that of independent particles, without local fields or spin–orbit coupling. The free electrons' damping isn't calculated, but taken as 0.1 eV. The transitions between bands are smeared by 0.1 eV, and their lifetimes, which would smooth peaks and dips, are left out.", "A reflectance is a flat surface's at normal incidence, and the colour is that of its mirror reflection in daylight. They and ε are means over polarisations. The film is free-standing and has that mean ε, and the sunlight is AM1.5G. The sphere is far smaller than the wavelength, and a value for a range is a mean over photon energy.", "The lowest plasmon is taken as the first energy at which ε₁ rises through zero with an ε₂ under 2, or under 5 if that zero is sharp. The strongest peak of energy loss can lie far higher. Over 8 eV ε₁ often grazes zero, so the plasmon can be many eV wide, and another zero could have counted. Its energy hasn't been tested against measurement."], "values": {"unscreened_plasma_energy_of_free_electrons_eV": 2.31, "least_unscreened_plasma_energy_over_polarisations_eV": 2.16, "polarisation_of_plasmon_and_onset": "in the direction in which the crystal conducts best", "lowest_plasmon_eV": 10.24, "interband_onset_eV": null, "reflectance_percent": {"450 nm": 60, "550 nm": 64, "633 nm": 65, "650 nm": 66}, "permittivity_at_633_nm": {"ε1": -8.5, "ε2": 10}, "interband_ε2": {"0.5 eV": 75, "0.75 eV": 55, "1 eV": 37, "1.25 eV": 26, "1.5 eV": 18, "2 eV": 9.6, "3 eV": 3.4, "5 eV": 3.7}, "plasmonic_quality_−ε1/ε2_at_633_nm": 0.85, "colour_CIELAB": {"L*": 84, "a*": -2, "b*": 4, "C*": 4}, "sunlight_absorbed_by_an_opaque_piece_percent": 34, "daylight_through_a_10_nm_film_percent": 43, "width_of_hyperbolic_range_eV": 0.0, "absorption_of_a_small_sphere_in_water_um2_per_um3": {"400 to 700 nm": 46, "700 to 1350 nm": 5.6}, "mean_interband_ε2_from_800_to_2500_nm": 40}, "structure": {"cell": {"a": 9.325, "b": 13.665, "c": 5.694, "beta": 104.28}, "sites": [["Ca", "4g", 0, 0.2399, 0], ["Ca", "4i", 0.371, 0, 0.1894], ["Ca", "8j", 0.1932, 0.1299, 0.5836], ["Au", "4h", 0, 0.3174, 0.5], ["Al", "2a", 0, 0, 0]], "relaxed_in": "r²SCAN", "starting_structure": "a calculated one from the Alexandria database"}, "ground_state": {"method": "r²SCAN", "program": "dft", "energy_above_hull_meV_per_atom": 62, "magnetic_order": "none"}, "notes_on_the_results": {"notes": ["The free electrons' plasma energy is 2.31 eV (2.4 along b, 2.3 along a and 2.2 perpendicular to the ab plane). The plasmon is given for light polarised in the direction in which the crystal conducts best. That polarisation's ε₁ first rises through zero at 0.41 eV, but with an ε₂ of 76 that is too damped to count as a plasmon. The lowest zero that is sharp, or has little loss, is the plasmon at 10.24 eV.", "Up to 8 eV, the mean ε₂ of the transitions between bands has a local peak of 3.7 at 5.1 eV. For light polarised in the direction in which the crystal conducts best, the ε₂ of the transitions between bands is already over 1 at 0.3 eV, the lowest energy that is looked at, so no onset is given. A clear window, in which it stays under 1 just above the plasmon, is looked for only where the plasmon lies under 5 eV.", "At 633 nm, by axis, ε is −10 + 12i at 26° from c, −8.8 + 8.5i at 12° from a and −6.3 + 9.3i along b. Depending on the polarisation, the reflectance runs from 59 to 70%, a contrast of 11 points.", "Between 0.5 and 5 eV, a small sphere of it in water absorbs with its most prominent peak at 3.20 eV, where its cross-section for each volume is 100 μm² per μm³ and ε is −2.7 + 2.4i for the polarisation that absorbs most. The sphere's plasmon needs ε₁ near −3.5 and a small ε₂.", "From 3.60 eV to 4.69 eV, ε₁ is negative for one polarisation and positive for another, and that is the widest of several such stretches. But to count as hyperbolic it has to be larger in size than ε₂ in both, and no such range is 0.05 eV wide. Within that stretch it comes nearest at 4.34 eV, where ε is −0.77 + 2.3i at 10° from c and 0.78 + 2.4i along b."]}, "run_times": {"this_property": ["r²SCAN single point with independent-particle optics (11 atoms, 200 k-points, 100-point k-mesh for the optics, 196 bands, k·p interpolation between the k-points): 59 s on 16 vCPUs (AMD EPYC)."]}}